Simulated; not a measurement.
{"formula": "CuHfF6", "space_group": "C2/m", "property": "refractive index and optical absorption", "method": {"name": "r²SCAN by independent particles, moved to HSE06's gap, without excitons, local fields, phonons or spin–orbit coupling", "program": "dft", "known_error": "We have no test on magnets, and in our tests on 54 other crystals with direct gaps over 1.2 eV, it missed the refractive index measured below the gap by 3% on average."}, "notes": ["The onsets share the error of HSE06's gap. In our tests on 44 magnetic insulators of 3d metals, HSE06 missed the measured gap, mostly an edge of absorption, by 0.7 eV on average, and was usually too wide.", "The remaining notes are on the crystal's structure and ground state.", "r²SCAN can choose the wrong magnetic order, or give one to a crystal that really has none."], "caution": "Some of these results are doubtful; see the notes after them.", "values": {"refractive_index_at_long_wavelengths": 1.42, "electronic_permittivity": 2.02, "refractive_index_at_589_nm": 1.43, "refractive_index_at_589_nm_by_polarisation": {"at 63° from c": 1.42, "at 3° from b": 1.43, "at 21° from a": 1.43}, "birefringence_at_long_wavelengths": 0.017, "birefringence_at_589_nm": 0.019, "abbe_number": 88, "onset_of_direct_absorption_at_1_per_μm_eV": 4.82, "onset_above_band_gap_eV": 0.02, "onset_of_direct_absorption_at_10_per_μm_eV": 5.7, "direct_absorption_at_589_nm_per_μm": 0, "efficiency_of_an_ideal_solar_cell_0.5_μm_thick_by_direct_absorption_percent": 0.0}, "structure": {"cell": {"a": 7.728, "b": 7.902, "c": 5.583, "beta": 132.77}, "sites": [["Cu", "2a", 0, 0, 0], ["Hf", "2b", 0, 0.5, 0], ["F", "4g", 0, 0.2459, 0], ["F", "4i", 0.2003, 0, 0.9131], ["F", "4i", 0.3095, 0, 0.5248]], "relaxed_in": "r²SCAN", "starting_structure": "a calculated one, made by putting other elements into a structure from the Materials Project or the Crystallography Open Database and relaxing it with the learned potential PET-OMat"}, "ground_state": {"method": "r²SCAN", "program": "dft", "energy_above_hull_meV_per_atom": 47, "magnetic_order": "antiferromagnetic"}, "notes_on_the_results": {"notes": ["Every transition is moved up by 3.58 eV, which makes the least direct gap 4.81 eV, as in HSE06. That is also its band gap, to within 0.02 eV.", "The transition across r²SCAN's least direct gap is forbidden or nearly so: its Kane energy 2|p|²/m is under 0.01 eV. No transition at that point up to 3.0 eV higher has a mean Kane energy of 1 eV.", "Some polarisation reaches 1 per μm at 4.81 eV, but from 4.91 to 5.64 eV none does, and only at 5.69 eV do they all. The first polarisation lies nearly perpendicular to the bc plane and the last nearly perpendicular to the ab plane, 47° apart. In between, the strongest absorption falls back to 0.00 per μm, at 5.05 eV.", "Up to 12 eV, the mean ε₂, smoothed, has peaks of 0.23 at 5.7 eV, 0.63 at 6.7 eV, 1.2 at 9.9 eV and 1.1 at 11.3 eV.", "The shift exceeds the gap that it corrects, so the strength of the absorption near the edge is uncertain. Where that absorption is strong, the index is uncertain too, even at long wavelengths. In a magnet one shift for all transitions is crude, and those within an ion's own shell, which colour many such crystals, are missing.", "A weaker band lies below the main absorption, and the onset at 1 per μm may be either's.", "The remaining notes are on the crystal's structure and ground state.", "Started from a learned potential's guess instead, DFT relaxes the crystal into another form, with space group P-1 and 14.12 Å³ per atom, which is 6 meV per atom lower, and which the energy above the hull doesn't count.", "Without a U, the gap in r²SCAN of a compound with moments on an open d shell can be several times too narrow."]}, "run_times": {"this_property": ["HSE06 single point with band energies (16 atoms, 32 k-points, bands at 5 k-points, spin-polarised): 75 s on 16 vCPUs (AMD EPYC).", "r²SCAN single point with independent-particle optics, 2 runs (16 atoms, 180 k-points, spin-polarised): 68 s (1 k-point for the optics, 32 empty bands) and 13 min (62 empty bands) on 16 vCPUs (AMD EPYC).", "Together these used 4.1 vCPU-hours."]}}